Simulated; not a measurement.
{"formula": "TlBaClF4", "space_group": "C2/m", "property": "band gap", "method": {"name": "HSE06, without phonons or spin–orbit coupling, but for the values that name the coupling", "program": "dft"}, "notes": ["The change that spin–orbit coupling makes to the gap is from HSE06 made self-consistent with it."], "structure": {"cell": {"a": 11.786, "b": 7.747, "c": 7.934, "beta": 108.01}, "sites": [["Tl", "4i", 0.2382, 0, 0.1431], ["Ba", "4i", 0.4012, 0, 0.7067], ["Cl", "4i", 0.1053, 0, 0.8446], ["F", "4i", 0.3906, 0, 0.0362], ["F", "4i", 0.3947, 0, 0.3721], ["F", "8j", 0.1867, 0.206, 0.2815]], "relaxed_in": "r²SCAN", "starting_structure": "a calculated one from the Alexandria database"}, "values": {"band_gap_eV": 4.5, "gap_type": "direct", "valence_top_at": "Γ", "conduction_bottom_at": "Γ", "least_direct_gap_eV": 4.5, "band_gap_with_spin_orbit_eV": 4.51, "least_direct_gap_with_spin_orbit_eV": 4.51}, "ground_state": {"method": "r²SCAN", "program": "dft", "energy_above_hull_meV_per_atom": 116, "band_gap_eV": 3.48, "band_gap_with_spin_orbit_eV": 3.48, "magnetic_order": "none"}, "notes_on_the_results": {"on_the_method": {"known_error": "In our tests on ten ionic halides to which it gave 4 to 6 eV, HSE06 was 1.1 to 2.6 eV narrower than the measured band gap."}}, "run_times": {"this_property": ["HSE06 single point with band energies (14 atoms, 18 k-points, bands at 5 k-points): 9 s on 16 vCPUs (AMD EPYC).", "HSE06 single point (14 atoms, 15 k-points): 6 s on 16 vCPUs (AMD EPYC).", "HSE06+SOC single point (14 atoms, 15 k-points): 30 s on 16 vCPUs (AMD EPYC).", "Together these used 12 vCPU-minutes."]}}